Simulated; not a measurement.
{"film": "amorphous La₂O₃", "guest": "In", "charge": "+1", "method": "Plane-wave PAW DFT in our DFT code, at Γ, in fixed periodic cells with one added atom of the guest. Many starts were proposed by a learned potential, and r²SCAN found every structure here, with a cutoff of 330 eV, coarse grids and a held total spin. Energies are single points at those structures, with a free spin and the program's search for lower electronic states, in r²SCAN, r²SCAN+rVV10 and PBEsol at 570 eV, and in HSE06 and DD-PBE0 at 510 eV. (The cutoffs are smooth, and the program's warnings quote their upper ends, 10% higher.) Another method may prefer another site, spin or path than r²SCAN's. DD-PBE0 is PBE0 with 1/ε∞ of exact exchange, here 0.24. A full shell with a wide gap was tested for a magnetic state only in r²SCAN. There is no spin–orbit coupling, and no thermal or zero-point term. A cell's highest filled and lowest empty Kohn–Sham levels are given where they lie at the guest, shifted for its images, which can put them outside the gap.", "cells": "The film is modelled by 6 periodic cells, with no surface, which were chosen from 9 for a low energy and a wide gap. First the learned potential PET-MAD-S 1.6 quenched them from the melt at a median rate of about 400 K/ps, with springs to keep hot anions from pairing. r²SCAN, in an earlier build of our DFT code, then aged each by keeping whichever of over 100 local disturbances lowered it, and r²SCAN+rVV10 relaxed it to zero stress. This record uses 1 of them. Cell 2 is left out, as its film partly crystallised during the searches. Cell 3 is left out, as its film partly crystallised during the searches.", "check_against_measurements": "This film and charge haven't been checked. In the method's main check, which it missed, singly charged ions' barriers in SiO₂ and As₂Se₃ were about a quarter too low. Six looser comparisons were from 56% too low to 31% too high, and four disputed or doubtful measurements were missed by factors of 2 to 9.", "known_errors": "Cells' barriers scatter by a median 21% of their mean. A missed chain leaves a barrier too high, and a missed site too low. Searched twice as hard from another seed, 11 barriers under 2.8 eV moved by a mean of 7% (37% at worst). Higher ones are usually too high: 11 moved by a mean of 12% (39% at worst), mostly downwards. The RPA, at r²SCAN's structures, differed from 113 full shells' barriers by a mean of 4%, and VASP's r²SCAN from 14 barriers by 1%. In cells four times as large, 9 barriers at charge +1 moved by a mean of 1.4%, and 3 other saddles weren't found again. Real films have rarer and deeper traps, and other defects, than a few small cells do.", "film_alone": {"atoms_in_a_cell": {"La": 42, "O": 63}, "density_g_per_cm3": 6.28, "r²SCAN_permittivity_at_Γ_as_a_median_of_three_cells": {"static": 26.45, "optical": 4.24}, "gap_at_Γ_eV": {"r²SCAN": 3.87, "r²SCAN+rVV10": 3.78, "PBEsol": 3.37, "HSE06": 4.91, "DD-PBE0": 5.56}}, "definitions": "A cell's barrier is the highest top on the lowest chain of hops found that takes the guest from its lowest site to a site at least 10 Å away, and counts from the lowest site. The search, in r²SCAN, pulled the guest from the low sites in many directions, ran elastic bands between some of them, converged the saddles that mattered, and relaxed to both sides of each. The other methods were run only at the first site and r²SCAN's one or two highest tops, so they can miss their own highest. It's that atom's own barrier, with no field and no other defect. The charge is the whole cell's, and the barrier has no correction for its images. The film's strain energy is that of its atoms as they stand, with the guest taken away, over the untouched film. Its lasting change compares the last site with the first, each emptied and relaxed. Two of the film's atoms count as bonded up to 0.33 Å over their covalent radii's sum, unless both are Si, Ge, B or P and they share two or more N, O or C neighbours. A bond is listed as broken or made only if their distance also changes by over 0.5 Å, and a metal's contacts with metals, Si or Ge aren't listed.", "this_charge's_mean_energy_over_the_stablest_at_mid-gap_eV": {"r²SCAN": 0.0, "HSE06": 0.3}, "mean_barrier_eV": {"r²SCAN+rVV10": 3.02, "PBEsol": 2.38, "HSE06": 2.85, "DD-PBE0": 2.87}, "methods_spread_percent_of_r²SCAN's": 21, "rates": {"about": "log₁₀ of the rate a second of such a move, from each method's mean barrier, with an assumed prefactor of 10¹³ a second, no field, and the film and the charge unchanged. An error of 0.2 eV is 1.5 powers of ten at 400 °C.", "100 °C": {"r²SCAN": -27.4, "r²SCAN+rVV10": -27.8, "PBEsol": -19.1, "HSE06": -25.5, "DD-PBE0": -25.8, "r²SCAN's_slowest_and_fastest_cells": [-27.4, -27.4]}, "400 °C": {"r²SCAN": -9.4, "r²SCAN+rVV10": -9.6, "PBEsol": -4.8, "HSE06": -8.3, "DD-PBE0": -8.5, "r²SCAN's_slowest_and_fastest_cells": [-9.4, -9.4]}}, "by_cell": {"cell 1": {"search": "6 paths that a learned potential proposed, 188 pulls and 10 bands met 135 sites and 30 converged saddles, in 15,622 force calls, of which the last 5,187 gained little or nothing.", "barrier_eV": {"r²SCAN+rVV10": 3.02, "PBEsol": 2.38, "HSE06": 2.85, "DD-PBE0": 2.87}, "r²SCAN": {"lowest_site": {"film's_bonds_changed": {"broken": {"La–O": 7}, "made": {"La–O": 6}}, "neighbours_Å": "O 2.13, O 2.15, O 2.24, La 3.54, La 3.67, La 3.72", "guest's_Bader_charge_e": 0.68, "cell's_moment_μB": 0, "highest_filled_level": {"over_the_film's_valence_edge_eV": 0.59, "share_on_the_guest": 0.37}, "film's_strain_energy_eV": 2.83, "atoms_within_3.6_Å_of_the_guest_xyz": "O -0.08 -2.12 -0.15; O -2.13 0.32 0.04; O -0.07 0.21 2.22; La 2.33 0.76 2.07; La -2.47 0.94 2.26; O 0.12 3.52 -0.21; La -1.98 2.79 -0.88; La 2.95 -0.66 -1.83; La -2.30 -2.66 0.70; O 1.66 1.50 -2.82"}, "highest_top": {"distance_from_the_lowest_site_Å": 6.0, "film's_bonds_changed_since_then": {"broken": {"La–O": 14}, "made": {"La–O": 12}}, "neighbours_Å": "O 2.18, O 2.26, O 2.37, La 3.16", "guest's_Bader_charge_e": 0.73, "cell's_moment_μB": 0, "highest_filled_level": {"over_the_film's_valence_edge_eV": 0.84, "share_on_the_guest": 0.39}, "film's_strain_energy_eV": 4.35, "atoms_within_3.6_Å_of_the_guest_xyz": "O 0.15 0.91 1.97; O -1.52 -0.92 -1.40; O -1.59 1.72 -0.36; O -0.66 -2.36 1.44; La -2.66 -1.49 0.54; La 1.80 2.38 1.02; La 2.67 -0.82 -1.48; La -1.11 1.09 -2.77; O -2.87 0.20 2.08"}, "hops": [{"top_eV": 2.7, "neighbours_at_the_top_Å": "O 2.22, O 2.23, O 2.37, La 3.14", "next_site_eV": 1.19, "neighbours_there_Å": "O 2.21, O 2.28, O 2.38, La 3.23", "guest_moves_Å": 5.0, "film's_largest_move_Å": 1.9, "lesser_sites_passed": 2}, {"top_eV": 2.72, "neighbours_at_the_top_Å": "O 2.13, O 2.32, O 2.46, La 2.94, La 3.43", "next_site_eV": 1.85, "guest_moves_Å": 3.2, "film's_largest_move_Å": 2.0, "lesser_sites_passed": 4}, {"top_eV": 2.83, "neighbours_at_the_top_Å": "O 2.11, O 2.20, La 3.31, La 3.37", "next_site_eV": 1.41, "neighbours_there_Å": "O 2.16, O 2.16, O 2.35, La 2.95", "guest_moves_Å": 3.0, "film's_largest_move_Å": 2.0, "lesser_sites_passed": 3}, {"neighbours_at_the_top_Å": "O 2.18, O 2.26, O 2.37, La 3.16", "next_site_eV": 2.25, "neighbours_there_Å": "O 2.12, O 2.12, O 2.26, La 3.06", "guest_moves_Å": 3.3, "film's_largest_move_Å": 1.2, "lesser_sites_passed": 2}, {"top_eV": 2.91, "neighbours_at_the_top_Å": "O 2.11, O 2.44, O 2.64, La 3.04, La 3.21", "next_site_eV": 2.03, "neighbours_there_Å": "O 2.06, O 2.17, O 2.32, La 2.94, La 2.96", "guest_moves_Å": 3.0, "film's_largest_move_Å": 1.2, "lesser_sites_passed": 2}, {"top_eV": 2.86, "neighbours_at_the_top_Å": "O 2.16, O 2.16, O 2.26, La 2.94, La 3.08, La 3.17, La 3.27", "next_site_eV": 0.43, "neighbours_there_Å": "O 2.11, O 2.21, O 2.30", "guest_moves_Å": 3.0, "film's_largest_move_Å": 1.9, "lesser_sites_passed": 3}], "film's_bonds_changed_at_the_end": {"broken": {"La–O": 21}, "made": {"La–O": 22}}, "lasting_change_in_the_film_eV": 0.8}}}, "doubts": ["Some of these results are doubtful; see the notes after them."], "notes_on_the_results": {"doubts": ["In cell 1 the guest leaves the film damaged, so a lower way probably exists, which may be a collective one."]}, "run_times": ["further relaxations at one charge, in r²SCAN at the searches' cutoff, in our DFT code (106 atoms): 4,295 s on 8 vCPUs (Intel Xeon).", "a stretch of the search for hops, in r²SCAN at the searches' cutoff, in our DFT code, 4 runs (106 atoms): 5 to 8,306 s each on 16 vCPUs (Intel Xeon, Intel Xeon 6975P-C, Intel Xeon Platinum 8488C).", "searches for saddles and their ends with a learned potential, and not DFT, 2 runs (106 atoms): 640 to 717 s each on one shared H100.", "saddles from proposed paths, in r²SCAN at the searches' cutoff, in our DFT code (106 atoms): 25,900 s on 8 vCPUs (Intel Xeon).", "a stretch of the search for hops, in r²SCAN at the searches' cutoff, in our DFT code (106 atoms): 484 s on one H100.", "bands that could complete a lower chain, in r²SCAN at the searches' cutoff, in our DFT code (106 atoms): 38 s on one H100.", "single points in r²SCAN, with the search for lower states, in our DFT code, 4 runs (105 to 106 atoms): 161 to 688 s each on 8 vCPUs (AMD EPYC 9755).", "single points in r²SCAN, then r²SCAN+rVV10, then PBEsol, with the search for lower states, in our DFT code, 3 runs (106 atoms): 135 to 167 s each on 8 vCPUs (AMD EPYC 9755).", "single points in HSE06, then DD-PBE0, with the search for lower states, in our DFT code, 3 runs (106 atoms): 16 to 25 s each on one H100.", "relaxations of the film with the guest taken out, in r²SCAN at the searches' cutoff, in our DFT code (105 atoms): 811 s on 4 vCPUs (AMD EPYC 9755)."]}